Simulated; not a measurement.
{"conductor": "Ru (hcp)", "boundary": "(10-11)[1-210] symmetric tilt boundary", "disorientation_deg": 58, "guest": "Ta", "series": ["The resistance that guests add to the (10-11)[1-210] symmetric tilt boundary of Ru (hcp)", "The resistance that Ta adds to conductors' grain boundaries"], "method": "Landauer transmission at zero bias between two semi-infinite perfect crystals, from plane-wave PAW DFT in our DFT code, in r²SCAN, PBEsol and LAK (the meta-GGA of Lebeda, Aschebrock and Kümmel), all on one structure. The junction's potential comes from a slab of 46 atoms, with about 15 Å or more of each crystal, k-points that span 38 Å or more, a Gaussian smearing of 0.1 eV and no search for lower electronic states. Each crystal's potential comes from a bulk run of its own. The plane waves fade out smoothly around 450 eV in r²SCAN, 360 eV in PBEsol and 570 eV in LAK. The conductance per area, G, is averaged over the electrons' energies at 300 K, with the atoms at rest, and is summed over 1,541 inequivalent k-points in r²SCAN, which the program refined. With G₁ and G₂ the perfect crystals' ballistic conductances, the specific resistance is 1/G − (1/G₁ + 1/G₂)/2, a formula that takes the arriving electrons' directions to be randomised. 1 fΩ m² is 10⁻¹⁵ Ω m². Those sizes and methods are of the cell with 7.6 guests per nm². The clean boundary has the same cutoffs, in its own repeat.", "structure_found_by": "The clean boundary is flat, ordered and at 0 K. 1,969 trials on interatomic potentials, ranked by the learned potential PET-MAD, proposed its forms. r²SCAN relaxed the best in a periodic bicrystal, whose boundaries are about 14 Å apart, and this is the lowest that ended soundly, or the simplest that ties with it. It was then set between two perfect crystals at r²SCAN's lattice, which were held at the offset of that bicrystal's grains, and r²SCAN relaxed the 19 Å between them again, in a slab with about 7 Å or more of each. At 1.52 guests per nm², a learned potential proposed the guest's sites, r²SCAN relaxed 4 of them, and the lowest sound one was taken. Each denser cell starts from that site in a smaller repeat, with no new search, so it needn't be the lowest form at its coverage, and whether it would form wasn't calculated. Every cell was relaxed as a bicrystal with guests at one of its two boundaries, whose grains could part and slide, and then between perfect crystals as the clean one was. The guests are an ordered array, and not a random one. The dilute guest had no moment over 0.1 μB, so no cell has spin.", "tests": "On 15 ordered grain boundaries in 11 conductors, 25 Å of each crystal in the slab changed the resistance by at most 0.5%. Relaxing a region about 10 Å thicker around each of those boundaries changed its resistance by at most 2%. As a second code, SIESTA with TBtrans repeated 200 of our smaller ordered boundaries in PBEsol, on the same structures and by the same formula. Of those, 95 had a guest, and 183 were drawn at random. It gave no result on 2 more. Our DFT code's whole resistance differed from SIESTA's by a median 1.3%, and by at most 20%. In seven null tests, in which the guest was the host's own atom in a shaken supercell, the resistance came within 1.5% of the clean boundary's, and our margin for a real change is twice that. Without the refined run, what the guests add in the main method moved by a median 0.2% of the clean boundary's resistance, and by at most 3%, in 51 cells of 19 cases. A null test at copper's coherent twin was then 3.6% off, so without that run the margin is 7% at a boundary that reflects under a tenth.", "lab_check": "We found no usable measurement of what a known amount of an impurity adds to a boundary's resistance. On elemental metals' clean boundaries this method missed its lab check, as in earlier studies, since real polycrystals resisted up to several times as much.", "the_dilute_site": {"about": "In r²SCAN, PBEsol and RPBE, on r²SCAN's structures, scaled to each method's lattice, at a fixed length and at 0 K. A negative energy favours the boundary over the guest's lowest site in the bulk. In 20 tests, twice the area moved such an energy by about 0.04 eV on average (3 to 6% of the mean size), and by 0.2 eV at most. The lab check above isn't of these energies.", "sort": "in place of Ru", "distance_from_the_boundary's_plane_A": 0.0, "segregation_energy_eV": {"r²SCAN": -0.37, "PBEsol": -0.4, "RPBE": -0.35}}, "by_coverage": [{"guests_per_nm2": 1.52, "guests'_spacing_along_their_rows_and_between_those_A": [8.3, 7.9], "doubts": ["Some of these results are doubtful; see the notes after them."], "results": {"r²SCAN": {"specific_resistance_fOhm_m2": 0.358, "conductance_per_fOhm_m2": 1.027, "perfect_crystal's_ballistic_conductance_per_fOhm_m2": 1.62, "percent_of_channels_reflected": 36.8, "program's_estimate_of_the_k_sum's_error_in_the_conductance_percent": 0.8}, "PBEsol": {"specific_resistance_fOhm_m2": 0.356, "conductance_per_fOhm_m2": 1.027, "perfect_crystal's_ballistic_conductance_per_fOhm_m2": 1.62, "percent_of_channels_reflected": 36.5, "program's_estimate_of_the_k_sum's_error_in_the_conductance_percent": 0.8}, "LAK": {"specific_resistance_fOhm_m2": 0.365, "conductance_per_fOhm_m2": 1.021, "perfect_crystal's_ballistic_conductance_per_fOhm_m2": 1.63, "percent_of_channels_reflected": 37.3, "program's_estimate_of_the_k_sum's_error_in_the_conductance_percent": 0.9}}, "clean_boundary's_specific_resistance_fOhm_m2": {"r²SCAN": 0.284, "PBEsol": 0.284, "LAK": 0.288}, "added_resistance_fOhm_m2": {"r²SCAN": 0.074, "PBEsol": 0.072, "LAK": 0.077}, "added_as_percent_of_the_clean": {"r²SCAN": 26, "PBEsol": 25, "LAK": 27}, "agreement": "All 3 methods with a value have it raise the resistance, by 25% to 27%.", "in_r²SCAN": {"guest's_neighbours_within_1.25_times_its_shortest_bonds_A": {"Ru": [2.64, 2.64, 2.65, 2.73, 2.73, 2.77, 2.77, 2.77, 2.77, 2.9, 2.9, 2.9, 2.9]}, "widening_over_the_clean_boundary_A": 0.03, "grains'_slide_from_the_start_A": 0.0, "largest_change_in_a_distance_under_3.5_A_from_the_start_A": 0.0, "guest's_Bader_charge_e": 1.41}, "notes_on_the_results": {"doubts": ["In r²SCAN and PBEsol and LAK this cell or the clean one lacks the second, refined self-consistent run, so their difference is less sure."]}}, {"guests_per_nm2": 2.53, "guests'_spacing_along_their_rows_and_between_those_A": [6.3, 6.2], "doubts": ["Some of these results are doubtful; see the notes after them."], "results": {"r²SCAN": {"specific_resistance_fOhm_m2": 0.406, "conductance_per_fOhm_m2": 0.9791, "perfect_crystal's_ballistic_conductance_per_fOhm_m2": 1.63, "percent_of_channels_reflected": 39.8, "program's_estimate_of_the_k_sum's_error_in_the_conductance_percent": 0.7}, "PBEsol": {"specific_resistance_fOhm_m2": 0.401, "conductance_per_fOhm_m2": 0.9807, "perfect_crystal's_ballistic_conductance_per_fOhm_m2": 1.62, "percent_of_channels_reflected": 39.3, "program's_estimate_of_the_k_sum's_error_in_the_conductance_percent": 0.7}, "LAK": {"specific_resistance_fOhm_m2": 0.418, "conductance_per_fOhm_m2": 0.9697, "perfect_crystal's_ballistic_conductance_per_fOhm_m2": 1.63, "percent_of_channels_reflected": 40.5, "program's_estimate_of_the_k_sum's_error_in_the_conductance_percent": 0.7}}, "clean_boundary's_specific_resistance_fOhm_m2": {"r²SCAN": 0.284, "PBEsol": 0.284, "LAK": 0.288}, "added_resistance_fOhm_m2": {"r²SCAN": 0.122, "PBEsol": 0.117, "LAK": 0.13}, "added_as_percent_of_the_clean": {"r²SCAN": 43, "PBEsol": 41, "LAK": 45}, "agreement": "All 3 methods with a value have it raise the resistance, by 41% to 45%.", "in_r²SCAN": {"guest's_neighbours_within_1.25_times_its_shortest_bonds_A": {"Ru": [2.64, 2.65, 2.65, 2.72, 2.72, 2.78, 2.78, 2.78, 2.78, 2.9, 2.9, 2.9, 2.9]}, "widening_over_the_clean_boundary_A": 0.05, "grains'_slide_from_the_start_A": 0.0, "largest_change_in_a_distance_under_3.5_A_from_the_start_A": 0.08, "guest's_Bader_charge_e": 1.41}, "notes_on_the_results": {"doubts": ["In r²SCAN and PBEsol and LAK this cell or the clean one lacks the second, refined self-consistent run, so their difference is less sure."]}}, {"guests_per_nm2": 7.6, "guests'_spacing_along_their_rows_and_between_those_A": [2.7, 4.9], "doubts": ["Some of these results are doubtful; see the notes after them."], "results": {"r²SCAN": {"specific_resistance_fOhm_m2": 0.712, "conductance_per_fOhm_m2": 0.7537, "perfect_crystal's_ballistic_conductance_per_fOhm_m2": 1.63, "percent_of_channels_reflected": 53.7, "program's_estimate_of_the_k_sum's_error_in_the_conductance_percent": 0.7}, "PBEsol": {"specific_resistance_fOhm_m2": 0.705, "conductance_per_fOhm_m2": 0.7558, "perfect_crystal's_ballistic_conductance_per_fOhm_m2": 1.62, "percent_of_channels_reflected": 53.3, "program's_estimate_of_the_k_sum's_error_in_the_conductance_percent": 0.7}, "LAK": {"specific_resistance_fOhm_m2": 0.73, "conductance_per_fOhm_m2": 0.7443, "perfect_crystal's_ballistic_conductance_per_fOhm_m2": 1.63, "percent_of_channels_reflected": 54.3, "program's_estimate_of_the_k_sum's_error_in_the_conductance_percent": 0.7}}, "clean_boundary's_specific_resistance_fOhm_m2": {"r²SCAN": 0.284, "PBEsol": 0.284, "LAK": 0.288}, "added_resistance_fOhm_m2": {"r²SCAN": 0.428, "PBEsol": 0.422, "LAK": 0.442}, "added_as_percent_of_the_clean": {"r²SCAN": 150, "PBEsol": 149, "LAK": 153}, "agreement": "All 3 methods with a value have it raise the resistance, by 149% to 153%.", "in_r²SCAN": {"guest's_neighbours_within_1.25_times_its_shortest_bonds_A": {"Ru": [2.59, 2.65, 2.65, 2.84, 2.84, 2.84, 2.85, 2.94, 2.94, 2.94, 2.94], "Ta": [2.7, 2.7]}, "widening_over_the_clean_boundary_A": 0.18, "grains'_slide_from_the_start_A": 0.01, "largest_change_in_a_distance_under_3.5_A_from_the_start_A": 0.07, "guest's_Bader_charge_e": 1.16}, "notes_on_the_results": {"doubts": ["In r²SCAN and PBEsol and LAK this cell or the clean one lacks the second, refined self-consistent run, so their difference is less sure."]}}], "the_boundary": {"about": "In r²SCAN, for the clean boundary in the periodic bicrystal. A bond joins atoms within 3.24 Å. An atom is disturbed if its neighbours lie, as a root mean square, over a tenth of the shortest bond from their places in either grain.", "lattice_constants_A": [2.704, 2.704, 4.262], "energy_J_m2": 0.591, "excess_volume_A3_per_A2": 0.06, "repeat's_area_A2": 13.2, "the_boundary's_plane_is": "a mirror", "disturbed_atoms_per_nm2": 15.2, "net_bonds_missing_per_nm2": 0.0, "shortest_distances_A": {"bicrystal": {"Ru–Ru": 2.53}, "bulk": {"Ru–Ru": 2.64}}}, "structure_at_7.6_guests_per_nm2": {"guest's_place_among_the_atoms_between_counted_from_0": 9, "repeat_in_the_plane_A": [[2.7041, 0.0, 0.0], [-1.352, 4.8633, 0.0]], "lower_crystal": {"fills_the_heights_below_A": 5.165, "vectors_A": [[-2.7041, 0.0, 0.0], [-1.3521, -4.8633, 0.0], [1.352, 1.1277, 2.0524]], "atoms_A": [["Ru", -2.031, 5.611, 6.362], ["Ru", -0.679, 4.119, 8.072]]}, "atoms_between_A": [["Ru", 0.673, 2.993, 6.017], ["Ru", 2.025, 0.749, 6.365], ["Ru", -0.679, 4.125, 8.074], ["Ru", 0.673, 1.883, 8.411], ["Ru", 2.026, 0.395, 10.12], ["Ru", -0.679, 2.997, 10.468], ["Ru", 0.673, 1.496, 12.171], ["Ru", 0.673, 4.131, 12.526], ["Ru", 0.673, 0.346, 14.523], ["Ta", -0.679, 2.621, 14.523], ["Ru", 0.673, 4.131, 16.52], ["Ru", 0.673, 1.496, 16.875], ["Ru", -0.679, 2.997, 18.578], ["Ru", 2.025, 0.395, 18.926], ["Ru", 0.673, 1.882, 20.635], ["Ru", -0.679, 4.124, 20.972], ["Ru", 2.025, 0.748, 22.681], ["Ru", 0.673, 2.993, 23.029]], "upper_crystal": {"fills_the_heights_above_A": 23.881, "vectors_A": [[2.7041, 0.0, 0.0], [1.3521, 4.8633, 0.0], [-1.352, -1.1277, 2.0524]], "atoms_A": [["Ru", -0.679, 4.119, 20.974], ["Ru", -2.031, 5.611, 22.684]]}}, "run_times": ["r²SCAN relaxation between two leads, in our DFT code, 2 runs (30 atoms): 27 to 124 s each on 16 vCPUs (AMD EPYC, Intel Xeon).", "r²SCAN relaxation of a bicrystal and its third vector, in our DFT code, 2 runs (84 to 140 atoms): 117 to 140 s each on 32 vCPUs (AMD EPYC).", "r²SCAN relaxation of a bicrystal and its third vector, in our DFT code, 2 runs (84 to 140 atoms): 11 to 19 s each on one H200.", "r²SCAN relaxation between two leads, in our DFT code, 2 runs (90 to 150 atoms): 604 to 689 s each on 32 vCPUs (Intel Xeon).", "r²SCAN transmission in our DFT code, 2 runs (138 to 230 atoms): 3,403 to 8,017 s each on 32 vCPUs (AMD EPYC 9755).", "PBEsol transmission in our DFT code, 2 runs (138 to 230 atoms): 2,378 to 7,061 s each on 32 vCPUs (Intel Xeon).", "LAK transmission in our DFT code, in which at least one calculation stopped for want of memory (230 atoms): 680 s on 32 vCPUs (AMD EPYC).", "LAK transmission in our DFT code (230 atoms): 361 s on one H100.", "r²SCAN transmission in our DFT code, 2 runs (46 atoms): 617 to 2,117 s each on 16 vCPUs (Intel Xeon).", "PBEsol transmission in our DFT code, 2 runs (46 atoms): 540 to 1,037 s each on 16 vCPUs (AMD EPYC, Intel Xeon).", "LAK transmission in our DFT code, 2 runs (46 atoms): 641 to 992 s each on 16 vCPUs (Intel Xeon).", "LAK transmission in our DFT code (138 atoms): 1,924 s on 32 vCPUs (AMD EPYC).", "r²SCAN relaxation of a bicrystal and its third vector, in our DFT code, 2 runs (28 atoms): 25 to 55 s each on 16 vCPUs (AMD EPYC)."]}